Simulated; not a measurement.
{"formula": "Cu12Sb3AsS16", "space_group": "Amm2", "property": "Bader charges", "method": {"name": "r²SCAN, with Bader's analysis of the density", "program": "our DFT code", "known_error": "In our tests on over 100 crystals, our DFT code's and VASP's mean charges of an element differed by 0.01 e in the median, and by about 0.3 e at most, in perchlorates, where our DFT code's match a calculation with all the electrons."}, "notes": ["Sites are numbered by element in the order of the structure's list, and are given only where an element's atoms differ by 0.05 e or more.", "A Bader charge is not an oxidation state: in a salt it's usually smaller, and in an alloy it also counts how the atoms share the space.", "Our own script averages the atoms' charges, and gives any maximum of the density on a bond between two like atoms of a non-metal or metalloid to those atoms.", "Electrons between the atoms, as in an electride, count as an atom's unless the density has a maximum there.", "The values leave out spin–orbit coupling.", "The remaining notes are on the crystal's structure and ground state.", "r²SCAN puts Cu's and Ag's filled d levels too high, so such a compound's gap is typically 0.6 to 1.1 eV too narrow, and can close."], "values": {"mean_charges_e": {"Cu": 0.56, "Sb": 1.45, "As": 0.97, "S": -0.75}, "charges_of_unlike_sites_e": {"S1": -0.78, "S2": -0.78, "S3": -0.68, "S4": -0.78, "S5": -0.78, "S6": -0.68, "S7": -0.78}, "mean_basin_volumes_Å3": {"Cu": 13.5, "Sb": 20.1, "As": 16.4, "S": 23.2}}, "structure": {"cell": {"a": 15.115, "b": 7.553, "c": 10.681}, "sites": [["Cu", "2a", 0, 0, 0.0002], ["Cu", "2b", 0.5, 0, 0], ["Cu", "4c", 0.2559, 0, 0.4985], ["Cu", "8f", 0.1261, 0.2489, 0.2496], ["Cu", "8f", 0.379, 0.2481, 0.2489], ["Sb", "2a", 0, 0, 0.4998], ["Sb", "4c", 0.2506, 0, 0.9996], ["As", "2b", 0.5, 0, 0.4979], ["S", "4c", 0.1194, 0, 0.8684], ["S", "4c", 0.1332, 0, 0.37], ["S", "4c", 0.3783, 0, 0.3711], ["S", "4c", 0.3809, 0, 0.8673], ["S", "4d", 0, 0.2384, 0.1327], ["S", "4e", 0.5, 0.2515, 0.1215], ["S", "8f", 0.2521, 0.2392, 0.6321]], "relaxed_in": "r²SCAN", "starting_structure": "a calculated one from the Materials Project"}, "ground_state": {"method": "r²SCAN", "program": "our DFT code", "energy_above_hull_meV_per_atom": 19, "magnetic_order": "none"}, "run_times": {"this_property": ["Our DFT code, r²SCAN single point with Bader charges (32 atoms, 180 k-points): 70 s on 16 vCPUs (AMD EPYC)."]}}